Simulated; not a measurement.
{"material": "Al₃Sc(111) on Al₂O₃(01−12) (corundum structure)", "family": "metal films on oxides and halides", "design": {"metal": "Al3Sc(111)", "substrate": "Al2O3(01-12)"}, "interface": "Al₃Sc(111) on Al₂O₃(01−12) (corundum structure)", "metal_structure": "L1₂", "model": "A clean film on a clean face, at 0 K. It is strained to a common cell with at least six of its atoms to a layer, and never to a smaller one or a multiple of that, even where the two lattices match, so it usually meets the face at many different sites. The work of adhesion is the work to part them, or twice the metal's surface energy if that is less. The contact angle follows from it by the Young–Dupré equation.", "method": "r²SCAN+rVV10 with PAW at 450 eV, in the DFT code. The learned potential PET-MAD searched for the face's reconstruction and the film's placing, and DFT relaxed the lowest that it found, with the ceramic's lower half held and the film's outer layers rigid. There is no dipole correction. Each material's crystal and surface energy, and an insulator's band edges, were calculated once beforehand, and aren't among this design's timed runs.", "check_against_measurements": {"summary": "The work of adhesion was compared with published wetting, mostly read at second hand (Harding 1970, Ogino 1973, Li 1992, Gladkikh 2015, and others). Nearly all is of liquid drops, whose works were divided by 0.78, the median ratio of the liquids' measured tensions to the calculated surface energies. On 46 pairs, changes were 0.73 J/m² off, against 0.84 for predicting none, but changes of substrate alone were no better than predicting none, and Fe, Co and Ni on silica came out about 1 J/m² too low. So the least change is supported only for a change of metal. A single contact angle, fitted to all pairs, does better, at 0.60. Pairs that reacted in the laboratory were left out, though some are allowed here, such as Ti on MgO. The angle was not scored, and the height and the barrier are unchecked. Three pairs that were found later, on Y₂O₃ and BaTiO₃, were missed by 0.4 to 0.6 J/m², and leave those figures nearly as they are. Only 16 of the listed crystals were compared, so the rest are unchecked, as are films of Sb, Bi and compounds.", "properties": {"work of adhesion": {"bar": "missed, with an error in a change of 0.73 J/m² where at most 0.45 was allowed, and 73% of signs right where 80% were needed", "least_change_taken_as_resolved": "0.8 J/m²"}}, "failed": {"a work of adhesion's change between two substrates": "an error in a change of 0.68 J/m², against a bar of 0.45 and 0.60 for predicting no change"}}, "warnings": ["The film is perfectly ordered, and none of its elements is let gather at a face. Its contact angle is only formal."], "work_of_adhesion_J_per_m2": 1.25, "work_to_part_J_per_m2": 1.25, "work_to_part_before_sides_relax_J_per_m2": 1.92, "work_to_part_by_PET_MAD_J_per_m2": 0.96, "given_back_as_sides_relax_J_per_m2": {"film": 0.19, "ceramic": 0.49}, "contact_angle_degrees": 100, "metal_surface_energy_J_per_m2": 1.5, "ceramic_surface_energy_mean_of_both_faces_J_per_m2": 2.17, "first_layer_above_highest_ceramic_atom_angstrom": 1.95, "first_layer_to_nearest_ceramic_atom": {"Al–O": {"least_angstrom": 1.9, "mean_angstrom": 2.45, "film_atoms": 15, "film_atoms_near_the_least": 9, "near_means_within_angstrom": 0.35}, "Al–Al": {"least_angstrom": 2.69, "mean_angstrom": 2.82, "film_atoms": 15, "film_atoms_near_the_least": 15, "near_means_within_angstrom": 0.35}, "Sc–O": {"least_angstrom": 2.14, "mean_angstrom": 2.53, "film_atoms": 5, "film_atoms_near_the_least": 3, "near_means_within_angstrom": 0.35}, "Sc–Al": {"least_angstrom": 2.87, "mean_angstrom": 2.97, "film_atoms": 5, "film_atoms_near_the_least": 5, "near_means_within_angstrom": 0.35}}, "in_the_top_angstrom_of_a_cell_of_the_bare_face": "4 O and 2 Al", "area_angstrom2": 146.0, "film_principal_strains": [0.0249, -0.0116], "angle_as_laid_between_film_shortest_in_plane_bond_and_face_shortest_repeat_degrees": 0.0, "k_mesh": [3, 2, 1], "electron_barrier_with_HSE06_edges_eV": 3.38, "ceramic_HSE06_gap_on_its_mesh_eV": 8.16, "barrier_range_over_the_middle_atoms_eV": 0.31, "barrier_definition": "The bulk's HSE06 conduction edge, lined up on the electrostatic potential at the slab's middle atoms, less the slab's r²SCAN+rVV10 Fermi level. The range is the span of those atoms' line-ups. That span is between single sites of a thin, relaxed slab, and isn't the mean's error. In 173 test designs the innermost atoms alone moved the mean by at most about 0.25 eV.", "bulk_HSE06_and_r2SCAN_edges_seconds_on_16_CPUs": 27, "crystals": ["Al₃Sc is indexed in Pm-3m, with a = 4.079 Å, as DFT relaxed it. It started from the Materials Project's entry mp-2121, which PET-MAD relaxed first."], "structure_relaxed_by_PET_MAD": {"cell_angstrom": [[0.0, 10.241, 0.0], [-14.256, -5.12, 0.0], [0.0, 0.0, 29.285]], "elements": ["O", "O", "O", "O", "O", "O", "O", "O", "O", "O", "O", "O", "Al", "Al", "Al", "Al", "Al", "Al", "Al", "Al", "Al", "Al", "Al", "Al", "O", "O", "O", "O", "O", "O", "O", "O", "O", "O", "O", "O", "Al", "Al", "Al", "Al", "Al", "Al", "Al", "Al", "Al", "Al", "Al", "Al", "O", "O", "O", "O", "O", "O", "O", "O", "O", "O", "O", "O", "O", "O", "O", "O", "O", "O", "O", "O", "O", "O", "O", "O", "Al", "Al", "Al", "Al", "Al", "Al", "Al", "Al", "Al", "Al", "Al", "Al", "O", "O", "O", "O", "O", "O", "O", "O", "O", "O", "O", "O", "Al", "Al", "Al", "Al", "Al", "Al", "Al", "Al", "Al", "Al", "Al", "Al", "O", "O", "O", "O", "O", "O", "O", "O", "O", "O", "O", "O", "O", "O", "O", "O", "O", "O", "O", "O", "O", "O", "O", "O", "Al", "Al", "Al", "Al", "Al", "Al", "Al", "Al", "Al", "Al", "Al", "Al", "O", "O", "O", "O", "O", "O", "O", "O", "O", "O", "O", "O", "Al", "Al", "Al", "Al", "Al", "Al", "Al", "Al", "Al", "Al", "Al", "Al", "O", "O", "O", "O", "O", "O", "O", "O", "O", "O", "O", "O", "Al", "Al", "Al", "Al", "Al", "Al", "Al", "Al", "Al", "Al", "Al", "Al", "Al", "Al", "Al", "Sc", "Sc", "Sc", "Sc", "Sc", "Al", "Al", "Al", "Al", "Al", "Al", "Al", "Al", "Al", "Al", "Al", "Al", "Al", "Al", "Al", "Sc", "Sc", "Sc", "Sc", "Sc", "Al", "Al", "Al", "Al", "Al", "Al", "Al", "Al", "Al", "Al", "Al", "Al", "Al", "Al", "Al", "Sc", "Sc", "Sc", "Sc", "Sc", "Al", "Al", "Al", "Al", "Al", "Al", "Al", "Al", "Al", "Al", "Al", "Al", "Al", "Al", "Al", "Sc", "Sc", "Sc", "Sc", "Sc"], "positions_angstrom": [[-7.894, 4.013, 5.5], [-7.894, -1.108, 5.5], [-3.142, 4.013, 5.5], [-3.142, -1.108, 5.5], [-12.646, -1.108, 5.5], [-12.646, 4.013, 5.5], [-8.739, 1.453, 5.5], [-8.739, 6.573, 5.5], [-3.987, 1.453, 5.5], [-3.987, 6.573, 5.5], [-13.491, -3.668, 5.5], [-13.491, 1.453, 5.5], [-7.263, 0.559, 5.905], [-7.263, 5.68, 5.905], [-2.511, 0.559, 5.905], [-2.511, 5.68, 5.905], [-12.015, 5.68, 5.905], [-12.015, 0.559, 5.905], [-9.37, 3.12, 5.905], [-9.37, -2.001, 5.905], [-4.618, 3.12, 5.905], [-4.618, 8.24, 5.905], [-14.122, -2.001, 5.905], [-14.122, 3.12, 5.905], [-5.682, 4.595, 6.42], [-5.682, -0.525, 6.42], [-0.93, 4.595, 6.42], [-0.93, 9.716, 6.42], [-10.434, -0.525, 6.42], [-10.434, 4.595, 6.42], [-6.199, 2.035, 6.42], [-6.199, 7.155, 6.42], [-1.447, 2.035, 6.42], [-1.447, 7.155, 6.42], [-10.951, -3.086, 6.42], [-10.951, 2.035, 6.42], [-7.113, 3.477, 7.186], [-7.113, -1.644, 7.186], [-2.361, 3.477, 7.186], [-2.361, 8.597, 7.186], [-11.865, -1.644, 7.186], [-11.865, 3.477, 7.186], [-9.52, 0.916, 7.186], [-9.52, 6.037, 7.186], [-4.768, 0.916, 7.186], [-4.768, 6.037, 7.186], [-0.016, 0.916, 7.186], [-0.016, 6.037, 7.186], [-7.862, 0.176, 7.635], [-7.862, 5.297, 7.635], [-3.11, 0.176, 7.635], [-3.11, 5.297, 7.635], [-12.614, 5.297, 7.635], [-12.614, 0.176, 7.635], [-8.772, 2.736, 7.635], [-8.772, -2.384, 7.635], [-4.019, 2.736, 7.635], [-4.019, 7.857, 7.635], [-13.524, -2.384, 7.635], [-13.524, 2.736, 7.635], [-5.49, 1.002, 8.912], [-5.49, 6.122, 8.912], [-0.738, 1.002, 8.912], [-0.738, 6.122, 8.912], [-10.242, 6.122, 8.912], [-10.242, 1.002, 8.912], [-6.391, 3.562, 8.912], [-6.391, -1.558, 8.912], [-1.639, 3.562, 8.912], [-1.639, 8.683, 8.912], [-11.143, -1.558, 8.912], [-11.143, 3.562, 8.912], [-9.502, 2.791, 9.304], [-9.502, -2.33, 9.304], [-4.75, 2.791, 9.304], [-4.75, 7.911, 9.304], [-14.254, -2.33, 9.304], [-14.254, 2.791, 9.304], [-7.13, 0.23, 9.304], [-7.13, 5.351, 9.304], [-2.378, 0.23, 9.304], [-2.378, 5.351, 9.304], [-11.882, 5.351, 9.304], [-11.882, 0.23, 9.304], [-8.048, 1.672, 9.998], [-8.048, 6.793, 9.998], [-3.296, 1.672, 9.998], [-3.296, 6.793, 9.998], [-12.8, -3.448, 9.998], [-12.8, 1.672, 9.998], [-8.584, 4.233, 9.998], [-8.584, -0.888, 9.998], [-3.832, 4.233, 9.998], [-3.832, -0.888, 9.998], [-13.336, -0.888, 9.998], [-13.336, 4.233, 9.998], [-9.496, 0.559, 10.701], [-9.493, 5.675, 10.7], [-4.752, 0.559, 10.698], [-4.76, 5.677, 10.702], [-14.254, -4.568, 10.667], [-14.261, 0.558, 10.668], [-7.133, 3.119, 10.712], [-7.132, -2.001, 10.701], [-2.383, 3.118, 10.669], [-2.38, 8.234, 10.678], [-11.874, -2.003, 10.683], [-11.876, 3.113, 10.689], [-5.487, 2.347, 11.091], [-5.495, 7.46, 11.091], [-0.732, 2.346, 11.044], [-0.732, 7.471, 11.049], [-10.24, -2.78, 11.086], [-10.236, 2.349, 11.086], [-6.4, 4.908, 11.103], [-6.395, -0.215, 11.083], [-1.649, 4.908, 11.051], [-1.641, -0.212, 11.052], [-11.145, -0.217, 11.069], [-11.137, 4.906, 11.074], [-7.854, 3.197, 12.437], [-7.852, -1.931, 12.423], [-3.106, 3.212, 12.38], [-3.115, 8.309, 12.393], [-12.606, -1.921, 12.405], [-12.6, 3.218, 12.408], [-8.778, 0.629, 12.412], [-8.795, 5.745, 12.434], [-4.023, 0.638, 12.403], [-4.053, 5.764, 12.436], [-13.493, -4.461, 12.391], [-13.529, 0.642, 12.362], [-7.129, 4.979, 12.82], [-7.111, -0.109, 12.788], [-2.409, 5.003, 12.728], [-2.389, -0.126, 12.731], [-11.897, -0.105, 12.751], [-11.866, 4.971, 12.762], [-9.516, 2.427, 12.8], [-9.512, -2.702, 12.785], [-4.739, 2.421, 12.801], [-4.753, 7.539, 12.791], [0.015, 2.445, 12.706], [0.025, 7.552, 12.732], [-5.667, 3.853, 13.578], [-5.648, -1.262, 13.538], [-0.899, 3.855, 13.441], [-0.908, 8.993, 13.421], [-10.455, -1.257, 13.512], [-10.484, 3.864, 13.561], [-6.161, 1.299, 13.563], [-6.191, 6.426, 13.619], [-1.404, 1.31, 13.432], [-1.47, 6.423, 13.428], [-11.004, -3.82, 13.567], [-10.988, 1.298, 13.52], [-7.145, 2.739, 14.248], [-7.157, -2.318, 14.192], [-2.33, 2.786, 14.1], [-2.347, 7.902, 14.126], [-11.926, -2.279, 14.191], [-11.952, 2.746, 14.263], [-9.516, 0.21, 14.225], [-9.546, 5.331, 14.258], [-4.674, 0.22, 14.277], [-4.704, 5.322, 14.315], [-14.249, -4.9, 14.073], [-14.289, 0.242, 14.127], [-7.904, 4.493, 14.581], [-7.85, -0.58, 14.536], [-3.012, 4.512, 14.533], [-2.984, -0.584, 14.5], [-12.722, -0.606, 14.532], [-12.771, 4.467, 14.619], [-8.789, 1.94, 14.517], [-8.768, 7.056, 14.534], [-3.878, 1.947, 14.527], [-3.923, 7.047, 14.636], [-13.532, -3.214, 14.649], [-13.606, 1.944, 14.49], [-4.8, -0.649, 16.889], [-1.996, 4.609, 16.257], [-10.364, -0.743, 16.752], [-7.601, 4.56, 16.458], [-13.084, 4.367, 16.518], [-2.025, 9.548, 16.347], [-13.126, -0.636, 16.477], [-7.515, -0.704, 16.448], [-4.92, 4.437, 16.89], [-10.396, 4.494, 16.836], [-3.282, 7.151, 16.545], [-0.458, 2.144, 16.343], [-8.939, 7.15, 16.461], [-6.254, 2.018, 16.848], [-11.793, 1.989, 16.918], [-3.423, 1.901, 16.64], [-0.409, 7.048, 16.62], [-9.031, 1.888, 16.639], [-6.076, 6.997, 16.875], [-11.843, -3.285, 16.887], [-4.73, 2.793, 19.087], [-1.842, 7.951, 19.012], [-10.404, 2.796, 19.088], [-7.58, -2.302, 19.072], [-13.33, -2.297, 19.023], [-1.886, 2.806, 18.998], [-13.288, 2.808, 19.044], [-7.595, 2.809, 19.064], [-4.686, 7.945, 19.087], [-10.409, -2.322, 19.09], [-3.297, 0.24, 19.027], [-0.443, 5.353, 19.01], [-9.025, 0.214, 19.049], [-6.117, 5.354, 19.132], [-11.825, 5.311, 19.088], [-3.259, 5.388, 18.98], [-0.434, 0.28, 18.888], [-8.952, 5.407, 19.073], [-6.199, 0.244, 19.125], [-11.869, 0.204, 19.076], [-1.87, 1.108, 21.43], [-13.276, 1.108, 21.43], [-7.573, 1.108, 21.43], [-4.722, 6.229, 21.43], [-10.424, 6.229, 21.43], [-4.722, 1.108, 21.43], [-1.87, 6.229, 21.43], [-10.424, 1.108, 21.43], [-7.573, 6.229, 21.43], [-13.276, -4.012, 21.43], [-3.296, 3.668, 21.43], [-0.445, 8.789, 21.43], [-8.999, 3.668, 21.43], [-6.147, -1.452, 21.43], [-11.85, -1.452, 21.43], [-3.296, 8.789, 21.43], [-0.445, 3.668, 21.43], [-8.999, -1.452, 21.43], [-6.147, 3.668, 21.43], [-11.85, 3.668, 21.43], [-4.722, -0.599, 23.785], [-1.87, 4.522, 23.785], [-10.424, -0.599, 23.785], [-7.573, 4.522, 23.785], [-13.276, 4.522, 23.785], [-1.87, 9.642, 23.785], [-13.276, -0.598, 23.785], [-7.573, -0.598, 23.785], [-4.722, 4.522, 23.785], [-10.424, 4.522, 23.785], [-3.296, 7.082, 23.785], [-0.445, 1.962, 23.785], [-8.999, 7.082, 23.785], [-6.147, 1.962, 23.785], [-11.85, 1.962, 23.785], [-3.296, 1.962, 23.785], [-0.445, 7.082, 23.785], [-8.999, 1.962, 23.785], [-6.147, 7.082, 23.785], [-11.85, -3.159, 23.785]]}, "structure_relaxed_by_DFT": {"cell_angstrom": [[0.0, 10.241, 0.0], [-14.256, -5.12, 0.0], [0.0, 0.0, 29.285]], "elements": ["O", "O", "O", "O", "O", "O", "O", "O", "O", "O", "O", "O", "Al", "Al", "Al", "Al", "Al", "Al", "Al", "Al", "Al", "Al", "Al", "Al", "O", "O", "O", "O", "O", "O", "O", "O", "O", "O", "O", "O", "Al", "Al", "Al", "Al", "Al", "Al", "Al", "Al", "Al", "Al", "Al", "Al", "O", "O", "O", "O", "O", "O", "O", "O", "O", "O", "O", "O", "O", "O", "O", "O", "O", "O", "O", "O", "O", "O", "O", "O", "Al", "Al", "Al", "Al", "Al", "Al", "Al", "Al", "Al", "Al", "Al", "Al", "O", "O", "O", "O", "O", "O", "O", "O", "O", "O", "O", "O", "Al", "Al", "Al", "Al", "Al", "Al", "Al", "Al", "Al", "Al", "Al", "Al", "O", "O", "O", "O", "O", "O", "O", "O", "O", "O", "O", "O", "O", "O", "O", "O", "O", "O", "O", "O", "O", "O", "O", "O", "Al", "Al", "Al", "Al", "Al", "Al", "Al", "Al", "Al", "Al", "Al", "Al", "O", "O", "O", "O", "O", "O", "O", "O", "O", "O", "O", "O", "Al", "Al", "Al", "Al", "Al", "Al", "Al", "Al", "Al", "Al", "Al", "Al", "O", "O", "O", "O", "O", "O", "O", "O", "O", "O", "O", "O", "Al", "Al", "Al", "Al", "Al", "Al", "Al", "Al", "Al", "Al", "Al", "Al", "Al", "Al", "Al", "Sc", "Sc", "Sc", "Sc", "Sc", "Al", "Al", "Al", "Al", "Al", "Al", "Al", "Al", "Al", "Al", "Al", "Al", "Al", "Al", "Al", "Sc", "Sc", "Sc", "Sc", "Sc", "Al", "Al", "Al", "Al", "Al", "Al", "Al", "Al", "Al", "Al", "Al", "Al", "Al", "Al", "Al", "Sc", "Sc", "Sc", "Sc", "Sc", "Al", "Al", "Al", "Al", "Al", "Al", "Al", "Al", "Al", "Al", "Al", "Al", "Al", "Al", "Al", "Sc", "Sc", "Sc", "Sc", "Sc"], "positions_angstrom": [[-7.894, 4.013, 5.5], [-7.894, -1.108, 5.5], [-3.142, 4.013, 5.5], [-3.142, -1.108, 5.5], [-12.646, -1.108, 5.5], [-12.646, 4.013, 5.5], [-8.739, 1.453, 5.5], [-8.739, 6.573, 5.5], [-3.987, 1.453, 5.5], [-3.987, 6.573, 5.5], [-13.491, -3.668, 5.5], [-13.491, 1.453, 5.5], [-7.263, 0.559, 5.905], [-7.263, 5.68, 5.905], [-2.511, 0.559, 5.905], [-2.511, 5.68, 5.905], [-12.015, 5.68, 5.905], [-12.015, 0.559, 5.905], [-9.37, 3.12, 5.905], [-9.37, -2.001, 5.905], [-4.618, 3.12, 5.905], [-4.618, 8.24, 5.905], [-14.122, -2.001, 5.905], [-14.122, 3.12, 5.905], [-5.682, 4.595, 6.42], [-5.682, -0.525, 6.42], [-0.93, 4.595, 6.42], [-0.93, 9.716, 6.42], [-10.434, -0.525, 6.42], [-10.434, 4.595, 6.42], [-6.199, 2.035, 6.42], [-6.199, 7.155, 6.42], [-1.447, 2.035, 6.42], [-1.447, 7.155, 6.42], [-10.951, -3.086, 6.42], [-10.951, 2.035, 6.42], [-7.113, 3.477, 7.186], [-7.113, -1.644, 7.186], [-2.361, 3.477, 7.186], [-2.361, 8.597, 7.186], [-11.865, -1.644, 7.186], [-11.865, 3.477, 7.186], [-9.52, 0.916, 7.186], [-9.52, 6.037, 7.186], [-4.768, 0.916, 7.186], [-4.768, 6.037, 7.186], [-0.016, 0.916, 7.186], [-0.016, 6.037, 7.186], [-7.862, 0.176, 7.635], [-7.862, 5.297, 7.635], [-3.11, 0.176, 7.635], [-3.11, 5.297, 7.635], [-12.614, 5.297, 7.635], [-12.614, 0.176, 7.635], [-8.772, 2.736, 7.635], [-8.772, -2.384, 7.635], [-4.019, 2.736, 7.635], [-4.019, 7.857, 7.635], [-13.524, -2.384, 7.635], [-13.524, 2.736, 7.635], [-5.49, 1.002, 8.912], [-5.49, 6.122, 8.912], [-0.738, 1.002, 8.912], [-0.738, 6.122, 8.912], [-10.242, 6.122, 8.912], [-10.242, 1.002, 8.912], [-6.391, 3.562, 8.912], [-6.391, -1.558, 8.912], [-1.639, 3.562, 8.912], [-1.639, 8.683, 8.912], [-11.143, -1.558, 8.912], [-11.143, 3.562, 8.912], [-9.502, 2.791, 9.304], [-9.502, -2.33, 9.304], [-4.75, 2.791, 9.304], [-4.75, 7.911, 9.304], [-14.254, -2.33, 9.304], [-14.254, 2.791, 9.304], [-7.13, 0.23, 9.304], [-7.13, 5.351, 9.304], [-2.378, 0.23, 9.304], [-2.378, 5.351, 9.304], [-11.882, 5.351, 9.304], [-11.882, 0.23, 9.304], [-8.048, 1.672, 9.998], [-8.048, 6.793, 9.998], [-3.296, 1.672, 9.998], [-3.296, 6.793, 9.998], [-12.8, -3.448, 9.998], [-12.8, 1.672, 9.998], [-8.584, 4.233, 9.998], [-8.584, -0.888, 9.998], [-3.832, 4.233, 9.998], [-3.832, -0.888, 9.998], [-13.336, -0.888, 9.998], [-13.336, 4.233, 9.998], [-9.496, 0.556, 10.707], [-9.496, 5.672, 10.702], [-4.754, 0.557, 10.703], [-4.759, 5.675, 10.706], [-14.252, -4.568, 10.673], [-14.26, 0.555, 10.672], [-7.132, 3.114, 10.715], [-7.132, -2.004, 10.708], [-2.381, 3.115, 10.675], [-2.382, 8.231, 10.682], [-11.875, -2.004, 10.693], [-11.876, 3.111, 10.694], [-5.485, 2.345, 11.08], [-5.492, 7.458, 11.078], [-0.729, 2.344, 11.038], [-0.733, 7.47, 11.037], [-10.238, -2.78, 11.074], [-10.236, 2.346, 11.075], [-6.401, 4.905, 11.086], [-6.396, -0.216, 11.075], [-1.649, 4.906, 11.041], [-1.641, -0.212, 11.042], [-11.149, -0.218, 11.062], [-11.143, 4.904, 11.064], [-7.853, 3.192, 12.424], [-7.852, -1.935, 12.416], [-3.101, 3.204, 12.372], [-3.117, 8.306, 12.379], [-12.605, -1.925, 12.407], [-12.605, 3.209, 12.394], [-8.778, 0.629, 12.405], [-8.793, 5.738, 12.417], [-4.019, 0.639, 12.395], [-4.05, 5.756, 12.42], [-13.498, -4.463, 12.384], [-13.53, 0.639, 12.353], [-7.125, 4.981, 12.808], [-7.108, -0.119, 12.791], [-2.405, 4.997, 12.724], [-2.383, -0.125, 12.725], [-11.896, -0.108, 12.756], [-11.873, 4.971, 12.763], [-9.517, 2.422, 12.796], [-9.514, -2.695, 12.78], [-4.734, 2.421, 12.797], [-4.756, 7.541, 12.791], [0.019, 2.447, 12.709], [0.014, 7.552, 12.725], [-5.665, 3.858, 13.548], [-5.644, -1.252, 13.519], [-0.901, 3.863, 13.417], [-0.91, 8.998, 13.399], [-10.453, -1.241, 13.491], [-10.482, 3.866, 13.534], [-6.159, 1.305, 13.544], [-6.192, 6.429, 13.576], [-1.401, 1.315, 13.419], [-1.475, 6.43, 13.4], [-11.003, -3.814, 13.528], [-10.99, 1.308, 13.505], [-7.151, 2.738, 14.218], [-7.159, -2.326, 14.197], [-2.33, 2.786, 14.096], [-2.359, 7.902, 14.104], [-11.912, -2.277, 14.198], [-11.971, 2.741, 14.233], [-9.505, 0.218, 14.218], [-9.542, 5.328, 14.202], [-4.66, 0.223, 14.256], [-4.703, 5.324, 14.269], [-14.252, -4.901, 14.06], [-14.294, 0.252, 14.108], [-7.898, 4.505, 14.555], [-7.851, -0.575, 14.513], [-3.016, 4.522, 14.512], [-2.986, -0.573, 14.468], [-12.731, -0.593, 14.518], [-12.766, 4.466, 14.577], [-8.784, 1.951, 14.51], [-8.787, 7.058, 14.508], [-3.878, 1.955, 14.519], [-3.933, 7.051, 14.599], [-13.526, -3.214, 14.655], [-13.621, 1.956, 14.472], [-4.815, -0.616, 16.849], [-1.963, 4.649, 16.241], [-10.367, -0.736, 16.71], [-7.574, 4.574, 16.423], [-13.032, 4.38, 16.484], [-2.058, 9.565, 16.311], [-13.112, -0.612, 16.442], [-7.525, -0.707, 16.422], [-4.908, 4.48, 16.866], [-10.376, 4.531, 16.788], [-3.282, 7.138, 16.512], [-0.484, 2.181, 16.354], [-8.953, 7.147, 16.422], [-6.235, 2.01, 16.805], [-11.77, 1.986, 16.868], [-3.409, 1.944, 16.64], [-0.388, 7.087, 16.618], [-9.005, 1.914, 16.638], [-6.097, 7.034, 16.918], [-11.872, -3.274, 16.888], [-4.736, 2.812, 19.083], [-1.846, 7.958, 19.004], [-10.409, 2.814, 19.076], [-7.586, -2.292, 19.083], [-13.316, -2.286, 19.044], [-1.88, 2.805, 19.007], [-13.266, 2.818, 19.047], [-7.573, 2.814, 19.066], [-4.682, 7.964, 19.108], [-10.405, -2.311, 19.082], [-3.312, 0.246, 19.024], [-0.434, 5.357, 19.0], [-9.029, 0.21, 19.047], [-6.105, 5.343, 19.13], [-11.815, 5.318, 19.089], [-3.244, 5.392, 18.912], [-0.433, 0.282, 18.743], [-8.923, 5.4, 19.008], [-6.204, 0.253, 19.081], [-11.866, 0.22, 19.019], [-1.865, 1.109, 21.408], [-13.27, 1.109, 21.408], [-7.568, 1.109, 21.408], [-4.716, 6.229, 21.408], [-10.419, 6.229, 21.408], [-4.716, 1.109, 21.408], [-1.865, 6.229, 21.408], [-10.419, 1.109, 21.408], [-7.568, 6.229, 21.408], [-13.27, -4.012, 21.408], [-3.291, 3.669, 21.408], [-0.439, 8.79, 21.408], [-8.993, 3.669, 21.408], [-6.142, -1.452, 21.408], [-11.844, -1.452, 21.408], [-3.291, 8.79, 21.408], [-0.439, 3.669, 21.408], [-8.993, -1.452, 21.408], [-6.142, 3.669, 21.408], [-11.844, 3.669, 21.408], [-4.716, -0.598, 23.763], [-1.865, 4.522, 23.763], [-10.419, -0.598, 23.763], [-7.568, 4.522, 23.763], [-13.27, 4.522, 23.763], [-1.865, 9.643, 23.763], [-13.27, -0.598, 23.763], [-7.568, -0.598, 23.763], [-4.716, 4.522, 23.763], [-10.419, 4.522, 23.763], [-3.291, 7.083, 23.763], [-0.439, 1.962, 23.763], [-8.993, 7.083, 23.763], [-6.142, 1.962, 23.763], [-11.844, 1.962, 23.763], [-3.291, 1.962, 23.763], [-0.439, 7.083, 23.763], [-8.993, 1.962, 23.763], [-6.142, 7.083, 23.763], [-11.844, -3.158, 23.763]]}, "run_times": ["search of a film's placings with PET-MAD (260 atoms): 306 s on 16 vCPUs (AMD EPYC).", "r²SCAN+rVV10 relaxation of a slab, 5 runs (80 to 260 atoms): 69 to 650 s each on 16 vCPUs (AMD EPYC, Intel Xeon).", "r²SCAN+rVV10 levels of a slab (260 atoms): 138 s on 16 vCPUs (AMD EPYC)."]}